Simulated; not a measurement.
{"formula": "Ta", "space_group": "Im-3m", "property": "sound speeds, the Debye temperature, and rough estimates of the thermal conductivity", "method": {"name": "Christoffel's equation for sound, starting from the crystal as relaxed in OFR2", "program": "VASP 6.6.1", "run_in": "OFR2", "by_quantity": ["Debye temperature, longitudinal speed of sound, transverse speed of sound: OFR2, from the elastic constants"], "in_general": "The elastic constants, from strained cells in the ground state's own method, give the speeds and the Debye temperature. Cahill's model gives the conductivity of a glass, and Slack's formula a rough one for the crystal, with no scattering calculated and the anharmonicity guessed from Poisson's ratio. In our test on 51 measured crystals, with r²SCAN's elastic constants, Slack's was typically off by a factor of 2.6, either way. The ground state's own program gives the stresses. Our own scripts fit the elastic constants to them, and apply the published formulas."}, "structure": {"cell": {"a": 3.285}, "sites": [["Ta", "2a", 0, 0, 0]], "relaxed_in": "OFR2", "starting_structure": "a measured one from the Crystallography Open Database"}, "values": {"longitudinal_sound_speed_of_a_polycrystal_in_km/s": 4.17, "shear_sound_speed_of_a_polycrystal_in_km/s": 1.97, "Debye_mean_of_the_sound_speeds_in_km/s": 2.21, "highest_sound_speed_in_any_direction_in_km/s": 4.25, "lowest_sound_speed_in_any_direction_in_km/s": 1.8, "acoustic_impedance_of_a_polycrystal_in_MRayl": 70.7, "Debye_temperature_from_the_elastic_constants_in_K": 252, "least_lattice_thermal_conductivity_at_300_K_by_Cahill's_model_in_W/(m_K)": 0.62, "lattice_thermal_conductivity_at_300_K_by_Slack's_formula_in_W/(m_K)": null}, "notes_on_the_results": {"notes": ["Sound, from the elastic constants by VASP's OFR2: in a polycrystal 4.17 km/s lengthwise and 1.97 in shear, from a bulk modulus of 208 GPa, a shear modulus of 65.6 GPa and a density of 16.95 g/cm³. Its acoustic impedance is 70.7 MRayl.", "The three waves' speeds in km/s are 4.07, 2.09 and 2.09 along a. Over all directions they range from 1.80 to 4.25.", "Debye temperature: 252 K, from a mean speed of 2.21 km/s, which is over the single crystal's directions and weights the slowest waves most.", "Cahill's model gives 0.62 W/(m K) at 300 K for the conductivity that its lattice would have as a glass, which is roughly the least that it could have.", "In OFR2 it is a metal, whose electrons carry and scatter heat, so Slack's estimate is left out."]}, "run_times": {"this_calculation": ["The learned potential PET-OMat, finite-difference Hessian to precondition DFT's relaxation, 2 runs (1 atom): 1 s each on 4 vCPUs (Intel Xeon).", "VASP, OFR2 relaxation in a fixed cell for the elastic constants, 2 runs (1 atom, 29×29×29 k-mesh, 1 step): 2.9 to 3.0 min each on 16 vCPUs (AMD EPYC).", "Together these used 95 vCPU-minutes."]}}